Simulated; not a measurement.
{"formula": "Li2GeO3", "space_group": "Cmc2_1", "property": "the elastic constants, and the bulk, shear and Young's moduli, in HSE06+D3", "method": {"name": "small strains in HSE06, starting from the crystal as relaxed in HSE06+D3", "program": "dft", "run_in": "HSE06+D3", "as_run": ["The DFT code strained the relaxed crystal in HSE06+D3. Its stresses are corrected for a coarse k-mesh by runs of r²SCAN+rVV10."], "in_general": "The crystal is relaxed in HSE06, with D3 dispersion if its ground state is in HSE06+D3 or has layers, chains or molecules, and strained slightly along each independent direction, in its magnetic order. Each cell's atoms are relaxed on a coarse k-mesh, and r²SCAN's change of stress on a fine one corrects for that, except in magnetic, correlated or nearly gapless insulators. The moduli are Hill's means at 0 K. The DFT code relaxes the crystal and each strained cell's atoms, and gives the stresses. Our own scripts combine them and fit the constants."}, "notes": ["The DFT code strained the relaxed crystal in HSE06+D3. Its stresses are corrected for a coarse k-mesh by runs of r²SCAN+rVV10."], "structure": {"cell": {"a": 9.475, "b": 5.378, "c": 4.79}, "sites": [["Li", "8b", 0.1759, 0.1589, 0], ["Ge", "4a", 0, 0.3194, 0.4928], ["O", "4a", 0, 0.3636, 0.8662], ["O", "8b", 0.1542, 0.1796, 0.3973]], "relaxed_in": "HSE06+D3", "starting_structure": "a measured one from the Crystallography Open Database"}, "values": {"bulk_modulus_in_HSE06+D3_in_GPa": 82, "shear_modulus_in_HSE06+D3_in_GPa": 47, "Young's_modulus_in_HSE06+D3_in_GPa": 118}, "notes_on_the_results": {"notes": ["Elastic constants in GPa (atoms relaxed under strains of about 1%, x along a and y in the plane of a and b): C₁₁ = 144, C₁₂ = 53.4, C₁₃ = 54.8, C₂₂ = 133, C₂₃ = 51.4, C₃₃ = 147, C₄₄ = 58.8, C₅₅ = 49.0, C₆₆ = 39.3.", "A polycrystal, by Hill's mean: bulk modulus 82.5 GPa, shear modulus 46.6 GPa, Young's modulus 118 GPa, Poisson's ratio 0.26.", "Held at the hybrid's lattice and not its own, and with its atoms relaxed, r²SCAN+rVV10 gives a bulk modulus of 88.4 GPa and a shear modulus of 44.9 GPa."]}, "run_times": {"this_calculation": ["r²SCAN+rVV10 relaxation in a fixed cell for the elastic constants, 7 runs (12 atoms, 144 k-points): from 21 s to 80 s (both of those: 6 steps) on 16 vCPUs (Intel Xeon), summing to 5.5 min.", "HSE06+D3 relaxation in a fixed cell for the elastic constants, 6 runs (12 atoms, 36 k-points): from 51 s (4 steps) to 2.1 min (5 steps) on 16 vCPUs, summing to 7.5 min.", "r²SCAN+rVV10 single point for the elastic constants, 12 runs (12 atoms): from 9 s (36 k-points) to 22 s (144 k-points) on 4 vCPUs (AMD EPYC), summing to 2.9 min.", "Together these used 3.6 vCPU-hours."]}}